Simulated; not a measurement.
{"subject": "A step of wet etching: the Y–O bond of Y(OH)F(H₂O)–OY(OH)₂(H₂O), attacked in water by HCl, with 3 further water molecules", "context": "The cluster is a free molecule that stands for one site of Y₂O₃, with no lattice to hold it. A metal starts with at most four neighbours here, fewer than it has in many solids, and so may react far more easily than its film. Its levels include its uptake of water, which is taken to be fast, so they aren't like for like with a nonmetal's. It can take up only the case's own few waters, which it shares with any second metal, so it may still have too few. The etchant is met in hydrochloric acid and the SC-2 clean. Clusters and etchants are crossed systematically, so this needn't be a workable etch, and one step's rate isn't a film's etch rate.", "cluster_smiles": "[OH][Y]([OH])(<-[OH2])[O:2][Y:1]([OH])(<-[OH2])[F]", "etchant_smiles": "[ClH:3]", "numbered_atoms": "1 is the centre, 2 leaves it, and 3 or an atom like it attacks. Protons on N, O, S and halogens are free to move, so the names are of the starting forms.", "total_charge": 0, "method": {"search": "A learned potential (OrbMol-v2), with a correction for the solvent that we fitted to DFT, searched at random for the complexes, intermediates and saddles, with protons passing directly or by way of the other molecules. It kept only paths on which the named etchant breaks the named bond, though a water may bind the centre too, and which leave the cluster's other bonds whole. So an attack by another of the molecules, on another bond or on a capping group may be faster. It also left out structures with a further bridge to a metal, which can be much lower. Most of that search ran on a quicker network that we taught to copy the potential, which then refined the lowest. A second search tried more of the waters on each metal, and other ways of sharing them and their protons, at the minima and saddles of the likelier paths, and a third did so again at those that then seemed to decide the barrier. DFT converged those that seemed clearly lower, and ωB97M-V chose among them. B3LYP-D4 binds each of a metal's ligands about 10 kJ/mol more weakly than ωB97M-V. That, and its liking for H₃O⁺, were then allowed for in choosing those forms, the paths and the side wells. All structures are closed shells, so no path by way of radicals, or of the solid's own electrons and holes, was searched.", "structures_and_vibrations": "B3LYP-D4 in PySCF, in a C-PCM continuum of water with SMD's radii (but at least 2 Å for metals), then converged the lowest candidates, followed each saddle downhill to both its ends by relaxations in short steps, and gave the vibrations, by differences of its forces. Its basis is def2-SVP on H to F, and def2-TZVP on heavier atoms without the main groups' f functions, with diffuse functions on N, chalcogens and halogens. Every structure, vibration and energy here is from DFT or beyond. ", "energies": "Final energies are single points by PySCF, in the def2-TZVPD basis with density fitting, in SMD's continuum of water at 25 °C, with SMD18's radii for Br and I and at least 2 Å for each metal. Elements past Kr have def2's scalar-relativistic core potentials, and there is no other relativity, no spin–orbit coupling and no counterpoise correction. The second continuum is C-PCM, with 1.2 times the van der Waals radii (1.32 Å for H, and at least 2.4 Å for metals) and no surface tensions. The values in a vacuum are on the same structures. There most ions with two or more negative charges don't bind their last electrons, which only the basis holds in. CCSD(T) is a composite estimate of its basis limit in a vacuum, with ωB97M-V's solvation energy added: Hartree–Fock in quadruple zeta, MP2's correlation extrapolated from triple and quadruple zeta (both by PySCF), and Psi4's DLPNO-CCSD(T) less its local MP2 in triple zeta, with its normal cut-offs, but for a tight one on pairs and looser ones on triples. The bases are jun-cc-pV(n+d)Z for H, B to F and Al to Cl, cc-pwCVnZ for the d block, and aug-cc-pwCVnZ less its highest diffuse shell for the heavier p block, with core potentials from Cu on. The d block's outer cores and the heavier p block's d shells are correlated, and other cores are frozen. On 14 small reactions of ours, the local approximation was 0.014 eV (0.6% of their mean size) from canonical CCSD(T) on average, and at most 0.04 eV (3%), and bound every complex a little too weakly.", "charges_and_bond_orders": "Charges, Wiberg's bond orders (both in intrinsic atomic orbitals) and frontier levels are ωB97M-V's in SMD. Atoms are numbered by their lines in that point's own structure, and angles are in degrees.", "free_energies": "A free energy adds to each method's energy the zero-point and thermal terms of a rigid rotor and harmonic oscillator, with Grimme's free-rotor entropy for soft modes, at 1 mol/L. Each state is the lowest arrangement that was found for it, with no symmetry number or entropy of conformers, so values are for one bond. Changes of conformer and of hydrogen bonds, the moves of protons away from an intermediate's centre or within the reactants' and products' complexes, and a metal's uptake of water are all taken to be fast.", "barriers_and_rates": "The barrier is the largest rise in free energy along the path, from the separate reactants, their complex, or any intermediate that is reached before that rise's top. B3LYP-D4, with estimated thermal terms, judges which minima off the path are so reached. But where such a minimum seemed deep enough to raise the barrier, and its way in lay within about 30 kJ/mol of that top, ωB97M-V at 25 °C settles it for all methods. Every method's barrier is along the path that is lowest by ωB97M-V, which needn't be its own lowest. Rates are Eyring's, with no tunnelling or recrossing. The continuum is that of pure water at 25 °C at every temperature, which is a rough stand-in for a hot or concentrated bath, and its own entropy is counted in the energy. Bringing molecules together costs a gas's entropy here, so a barrier from the separate reactants probably grows too fast with temperature, by roughly 15 kJ/mol in 100 K, and these rates give no reliable activation energy."}, "known_errors": "These calculations missed their check against measurements, in every method. On 31 measured rates of molecules in water, ωB97M-V's barriers are 13 kJ/mol (17%) off on average, which is over a hundredfold in rate. It orders 49 of 53 clearly different pairs of molecules' rates rightly, but its differences are about as far off as the measured ones are large. Against 19 etch rates of Si, Ge and their compounds, each taken as one site's barrier, it's 27 kJ/mol (30%) off, and orders only 16 of 21 clear pairs rightly, so it doesn't predict selectivities. Its 22 activation energies are 30 kJ/mol (51%) too low on average. No molecule tested an oxidation, fluoride's attack on Si, or any bond of Si or Ge but Si–O, and nothing tested HfO₂, ZrO₂, a low-k film or any III–V compound but AlN. For metals, ωB97M-V's barriers are 15 kJ/mol (29%) too low on average for eight exchanges on dissolved Al and Ga. Against nine etch rates of metals' oxides they are 44 (54%) too low, and order only 8 of 14 clear pairs rightly. In our own tests, three new searches in place of the one, with an earlier and less thorough way of following them up, moved 102 barriers by 4 kJ/mol (6%) on average, 13 of them by over 10, and by at most 26. Converging and vibrating the structures again in a triple-zeta basis on every atom moved 21 smaller cases' barriers by 1.2 kJ/mol (1.4%) on average, and by at most 4. The forces leave out the grid's response. Adding it, on a finer grid, moved 34 structures' free energies by 0.3 kJ/mol on average (0.4% of a typical barrier), and by at most 3.", "separate_reactants": {"about": "The zero of every level is the cluster alone at 1 mol/L, and the etchant together with its waters at 1 mol/L, each in the continuum. That leaves out the coming together of Cl⁻ and H₃O⁺ from a dilute bath, whose free energy is +22 kJ/mol by ωB97M-V at 1 mol/L, from three waters round each. The cluster's form has OH(Y) and OH(Y)(Y) in place of the named form's O(Y)(Y) and OH₂(Y), since none was found that is clearly lower by ωB97M-V. Its metal has taken up no more water there, so the other levels include any that it then binds.", "cluster": {"centre": "Y6", "centre's_charge": 1.62, "centre's_neighbours": [{"atoms": "Y6–O5", "group": "OH(Y), which leaves", "length_ang": 2.242, "bond_order": 0.48, "charge": -0.84, "hydrogen_bonds_accepted": 0}, {"atoms": "Y6–O7", "group": "OH", "length_ang": 2.193, "bond_order": 0.57, "charge": -0.89, "hydrogen_bonds_accepted": 1, "angle_from_the_leaving_atom": 101}, {"atoms": "Y6–O8", "group": "OH", "length_ang": 2.134, "bond_order": 0.74, "charge": -0.95, "hydrogen_bonds_accepted": 0, "angle_from_the_leaving_atom": 110}, {"atoms": "Y6–F9", "group": "F", "length_ang": 2.104, "bond_order": 0.61, "charge": -0.65, "hydrogen_bonds_accepted": 0, "angle_from_the_leaving_atom": 111}], "highest_filled_eV": -10.507, "lowest_empty_eV": 0.458}, "etchant_with_its_waters": {"molecules": "Cl⁻ + H₃O⁺ + 2 H₂O", "highest_filled_eV": -9.665}}, "mechanism": "binding first: the metal takes a new group, beside its waters or in place of one, and the bond breaks afterwards", "lowest_path_found": [{"point": "the reactants' complex", "molecules": "Y₂H₁₄O₉F⁺ + Cl⁻", "free_energy_at_25_C_kJ_per_mol": {"ωB97M-V": -146.4, "PBE0-D3(BJ)": -124.7, "r²SCAN-D4": -135.0, "LC-ωPBE-D3(BJ)": -137.7, "ωB97M-V in C-PCM": -194.0}, "energy_without_thermal_terms_by_ωB97M-V_kJ_per_mol": -213.2, "centre": "Y6", "centre's_charge": 1.58, "centre's_neighbours": [{"atoms": "Y6–O5", "group": "OH(Y), which leaves", "length_ang": 2.232, "bond_order": 0.48, "charge": -0.83, "hydrogen_bonds_accepted": 0}, {"atoms": "Y6–O7", "group": "OH₂", "length_ang": 2.348, "bond_order": 0.35, "charge": -0.75, "hydrogen_bonds_accepted": 0, "angle_from_the_leaving_atom": 85}, {"atoms": "Y6–O8", "group": "OH", "length_ang": 2.179, "bond_order": 0.59, "charge": -0.92, "hydrogen_bonds_accepted": 1, "angle_from_the_leaving_atom": 109}, {"atoms": "Y6–F9", "group": "F", "length_ang": 2.103, "bond_order": 0.64, "charge": -0.63, "hydrogen_bonds_accepted": 0, "angle_from_the_leaving_atom": 129}, {"atoms": "Y6–O13", "group": "OH₂", "length_ang": 2.384, "bond_order": 0.32, "charge": -0.71, "hydrogen_bonds_accepted": 0, "angle_from_the_leaving_atom": 85}]}, {"point": "saddle 1", "what": "Between the two ends of its descents, Y6–Cl10 forms.", "unstable_mode_per_cm": "76i", "that_mode_mostly_changes": ["Y6–Cl10"], "free_energy_at_25_C_kJ_per_mol": {"ωB97M-V": -126.2, "PBE0-D3(BJ)": -101.2, "r²SCAN-D4": -114.5, "LC-ωPBE-D3(BJ)": -115.5, "ωB97M-V in C-PCM": -178.3}, "energy_without_thermal_terms_by_ωB97M-V_kJ_per_mol": -199.4, "centre": "Y6", "centre's_charge": 1.53, "centre's_neighbours": [{"atoms": "Y6–O5", "group": "OH(Y), which leaves", "length_ang": 2.249, "bond_order": 0.46, "charge": -0.84, "hydrogen_bonds_accepted": 0}, {"atoms": "Y6–O8", "group": "OH₂", "length_ang": 2.329, "bond_order": 0.38, "charge": -0.73, "hydrogen_bonds_accepted": 0, "angle_from_the_leaving_atom": 80}, {"atoms": "Y6–F9", "group": "F", "length_ang": 2.115, "bond_order": 0.61, "charge": -0.64, "hydrogen_bonds_accepted": 0, "angle_from_the_leaving_atom": 140}, {"atoms": "Y6–Cl10", "group": "Cl", "length_ang": 3.485, "bond_order": 0.15, "charge": -0.73, "hydrogen_bonds_accepted": 2, "angle_from_the_leaving_atom": 77}, {"atoms": "Y6–O11", "group": "OH", "length_ang": 2.185, "bond_order": 0.57, "charge": -0.92, "hydrogen_bonds_accepted": 1, "angle_from_the_leaving_atom": 107}, {"atoms": "Y6–O13", "group": "OH₂", "length_ang": 2.407, "bond_order": 0.3, "charge": -0.72, "hydrogen_bonds_accepted": 0, "angle_from_the_leaving_atom": 84}]}, {"point": "intermediate 1", "what": "an intermediate with the bond whole, and a new group other than water on the metal", "molecules": "Y₂H₁₄O₉ClF", "free_energy_at_25_C_kJ_per_mol": {"ωB97M-V": -151.6, "PBE0-D3(BJ)": -118.3, "r²SCAN-D4": -136.4, "LC-ωPBE-D3(BJ)": -138.4, "ωB97M-V in C-PCM": -219.7}, "energy_without_thermal_terms_by_ωB97M-V_kJ_per_mol": -224.4, "centre": "Y6", "centre's_charge": 1.33, "centre's_neighbours": [{"atoms": "Y6–O5", "group": "OH(Y), which leaves", "length_ang": 2.266, "bond_order": 0.45, "charge": -0.84, "hydrogen_bonds_accepted": 0}, {"atoms": "Y6–O4", "group": "OH₂", "length_ang": 2.448, "bond_order": 0.28, "charge": -0.7, "hydrogen_bonds_accepted": 0, "angle_from_the_leaving_atom": 91}, {"atoms": "Y6–O8", "group": "OH", "length_ang": 2.239, "bond_order": 0.51, "charge": -0.86, "hydrogen_bonds_accepted": 2, "angle_from_the_leaving_atom": 87}, {"atoms": "Y6–F9", "group": "F", "length_ang": 2.113, "bond_order": 0.61, "charge": -0.64, "hydrogen_bonds_accepted": 0, "angle_from_the_leaving_atom": 99}, {"atoms": "Y6–Cl10", "group": "Cl", "length_ang": 2.687, "bond_order": 0.62, "charge": -0.62, "hydrogen_bonds_accepted": 0, "angle_from_the_leaving_atom": 162}, {"atoms": "Y6–O13", "group": "OH₂", "length_ang": 2.399, "bond_order": 0.3, "charge": -0.75, "hydrogen_bonds_accepted": 0, "angle_from_the_leaving_atom": 79}]}, {"point": "saddle 2", "what": "Between the two ends of its descents, Y6–O5 breaks.", "unstable_mode_per_cm": "124i", "that_mode_mostly_changes": ["O5–Y6"], "free_energy_at_25_C_kJ_per_mol": {"ωB97M-V": -101.6, "PBE0-D3(BJ)": -78.4, "r²SCAN-D4": -94.7, "LC-ωPBE-D3(BJ)": -93.0, "ωB97M-V in C-PCM": -148.2}, "energy_without_thermal_terms_by_ωB97M-V_kJ_per_mol": -177.3, "centre": "Y6", "centre's_charge": 1.35, "centre's_neighbours": [{"atoms": "Y6–O5", "group": "OH(Y), which leaves", "length_ang": 3.136, "bond_order": 0.1, "charge": -0.86, "hydrogen_bonds_accepted": 1}, {"atoms": "Y6–O4", "group": "OH₂", "length_ang": 2.42, "bond_order": 0.3, "charge": -0.69, "hydrogen_bonds_accepted": 0, "angle_from_the_leaving_atom": 125}, {"atoms": "Y6–O7", "group": "OH₂", "length_ang": 2.427, "bond_order": 0.28, "charge": -0.77, "hydrogen_bonds_accepted": 0, "angle_from_the_leaving_atom": 52}, {"atoms": "Y6–O8", "group": "OH", "length_ang": 2.24, "bond_order": 0.48, "charge": -0.86, "hydrogen_bonds_accepted": 2, "angle_from_the_leaving_atom": 86}, {"atoms": "Y6–F9", "group": "F", "length_ang": 2.105, "bond_order": 0.62, "charge": -0.64, "hydrogen_bonds_accepted": 0, "angle_from_the_leaving_atom": 158}, {"atoms": "Y6–Cl10", "group": "Cl", "length_ang": 2.703, "bond_order": 0.6, "charge": -0.63, "hydrogen_bonds_accepted": 0, "angle_from_the_leaving_atom": 85}, {"atoms": "Y6–O11", "group": "OH₂", "length_ang": 2.342, "bond_order": 0.37, "charge": -0.73, "hydrogen_bonds_accepted": 0, "angle_from_the_leaving_atom": 73}]}, {"point": "the products' complex", "molecules": "YH₇O₄ClF + YH₇O₅", "free_energy_at_25_C_kJ_per_mol": {"ωB97M-V": -118.2, "PBE0-D3(BJ)": -98.8, "r²SCAN-D4": -110.7, "LC-ωPBE-D3(BJ)": -112.4, "ωB97M-V in C-PCM": -171.0}, "energy_without_thermal_terms_by_ωB97M-V_kJ_per_mol": -186.0, "centre": "Y6", "centre's_charge": 1.35, "centre's_neighbours": [{"atoms": "Y6–O5", "group": "OH₂(Y), which leaves", "length_ang": 3.967, "bond_order": 0, "charge": -0.74, "hydrogen_bonds_accepted": 0}, {"atoms": "Y6–O7", "group": "OH₂", "length_ang": 2.366, "bond_order": 0.33, "charge": -0.75, "hydrogen_bonds_accepted": 0}, {"atoms": "Y6–O8", "group": "OH", "length_ang": 2.222, "bond_order": 0.52, "charge": -0.85, "hydrogen_bonds_accepted": 2}, {"atoms": "Y6–F9", "group": "F", "length_ang": 2.108, "bond_order": 0.62, "charge": -0.64, "hydrogen_bonds_accepted": 0}, {"atoms": "Y6–Cl10", "group": "Cl", "length_ang": 2.665, "bond_order": 0.65, "charge": -0.61, "hydrogen_bonds_accepted": 0}, {"atoms": "Y6–O11", "group": "OH₂", "length_ang": 2.347, "bond_order": 0.35, "charge": -0.74, "hydrogen_bonds_accepted": 0}, {"atoms": "Y6–O13", "group": "OH₂", "length_ang": 2.453, "bond_order": 0.28, "charge": -0.7, "hydrogen_bonds_accepted": 0}]}], "barrier": {"at_25_C_kJ_per_mol": {"ωB97M-V": 50.0, "PBE0-D3(BJ)": 46.4, "r²SCAN-D4": 41.6, "LC-ωPBE-D3(BJ)": 45.4, "ωB97M-V in C-PCM": 71.5}, "range_over_the_methods_kJ_per_mol": 29.9, "that_range_as_percent_of_ωB97M-V's_barrier": 60, "by_ωB97M-V_it_runs": "from intermediate 1 to saddle 2", "its_parts_by_ωB97M-V_kJ_per_mol": {"energy_in_a_vacuum": 39.0, "the_continuum": 8.2, "zero_point_energy": -1.2, "thermal_enthalpy": -4.5, "minus_T_times_entropy": 8.5}, "the_same_rise_by_the_structures'_B3LYP-D4_kJ_per_mol": 44.5}, "rates": [{"celsius": 25, "barrier_by_ωB97M-V_kJ_per_mol": 50.0, "log10_of_the_rate_per_second_with_1_mol_per_L_of_etchant_with_its_parts_together": {"ωB97M-V": 4.0, "PBE0-D3(BJ)": 4.7, "r²SCAN-D4": 5.5, "LC-ωPBE-D3(BJ)": 4.8, "ωB97M-V in C-PCM": 0.3}}, {"celsius": 80, "barrier_by_ωB97M-V_kJ_per_mol": 51.6, "log10_of_the_rate_per_second_with_1_mol_per_L_of_etchant_with_its_parts_together": {"ωB97M-V": 5.2, "PBE0-D3(BJ)": 5.8, "r²SCAN-D4": 6.5, "LC-ωPBE-D3(BJ)": 5.9, "ωB97M-V in C-PCM": 2.1}}], "another_path": {"mechanism": "binding first: the metal takes a new group, beside its waters or in place of one, and the bond breaks afterwards", "points": ["the reactants' complex", "saddle 1", "intermediate 1", {"point": "saddle 3", "what": "Between the two ends of its descents, H24 moves from O7 to O13 and H27 moves from O13 to O5.", "unstable_mode_per_cm": "829i", "that_mode_mostly_changes": ["O13–H24", "O7–H24"], "free_energy_at_25_C_kJ_per_mol": {"ωB97M-V": -97.0, "PBE0-D3(BJ)": -87.1, "r²SCAN-D4": -99.9, "LC-ωPBE-D3(BJ)": -95.3, "ωB97M-V in C-PCM": -137.3}, "energy_without_thermal_terms_by_ωB97M-V_kJ_per_mol": -163.8, "centre": "Y6", "centre's_charge": 1.4, "centre's_neighbours": [{"atoms": "Y6–O5", "group": "OH₂(Y), which leaves", "length_ang": 2.533, "bond_order": 0.21, "charge": -0.69, "hydrogen_bonds_accepted": 0}, {"atoms": "Y6–O7", "group": "OH₂", "length_ang": 2.282, "bond_order": 0.44, "charge": -0.81, "hydrogen_bonds_accepted": 0, "angle_from_the_leaving_atom": 81}, {"atoms": "Y6–O8", "group": "OH₂", "length_ang": 2.332, "bond_order": 0.37, "charge": -0.74, "hydrogen_bonds_accepted": 0, "angle_from_the_leaving_atom": 79}, {"atoms": "Y6–F9", "group": "F", "length_ang": 2.088, "bond_order": 0.66, "charge": -0.62, "hydrogen_bonds_accepted": 0, "angle_from_the_leaving_atom": 177}, {"atoms": "Y6–Cl10", "group": "Cl", "length_ang": 2.656, "bond_order": 0.66, "charge": -0.6, "hydrogen_bonds_accepted": 0, "angle_from_the_leaving_atom": 81}, {"atoms": "Y6–O11", "group": "OH₂", "length_ang": 2.354, "bond_order": 0.34, "charge": -0.74, "hydrogen_bonds_accepted": 0, "angle_from_the_leaving_atom": 88}], "other_changing_bonds": [{"atoms": "O5–H27", "length_ang": 1.035, "bond_order": 0.63}, {"atoms": "O7–H24", "length_ang": 1.186, "bond_order": 0.44}, {"atoms": "O13–H24", "length_ang": 1.24, "bond_order": 0.4}, {"atoms": "O13–H27", "length_ang": 1.526, "bond_order": 0.2}]}, {"point": "intermediate 2", "what": "an intermediate with the bond whole, and a new group other than water on the metal", "molecules": "Y₂H₁₄O₉ClF", "free_energy_at_25_C_kJ_per_mol": {"ωB97M-V": -117.7, "PBE0-D3(BJ)": -93.3, "r²SCAN-D4": -110.0, "LC-ωPBE-D3(BJ)": -108.1, "ωB97M-V in C-PCM": -160.7}, "energy_without_thermal_terms_by_ωB97M-V_kJ_per_mol": -190.4, "centre": "Y6", "centre's_charge": 1.38, "centre's_neighbours": [{"atoms": "Y6–O5", "group": "OH₂(Y), which leaves", "length_ang": 2.561, "bond_order": 0.19, "charge": -0.65, "hydrogen_bonds_accepted": 0}, {"atoms": "Y6–O7", "group": "OH", "length_ang": 2.194, "bond_order": 0.59, "charge": -0.89, "hydrogen_bonds_accepted": 1, "angle_from_the_leaving_atom": 74}, {"atoms": "Y6–O8", "group": "OH₂", "length_ang": 2.375, "bond_order": 0.33, "charge": -0.76, "hydrogen_bonds_accepted": 0, "angle_from_the_leaving_atom": 73}, {"atoms": "Y6–F9", "group": "F", "length_ang": 2.098, "bond_order": 0.64, "charge": -0.63, "hydrogen_bonds_accepted": 0, "angle_from_the_leaving_atom": 170}, {"atoms": "Y6–Cl10", "group": "Cl", "length_ang": 2.679, "bond_order": 0.63, "charge": -0.61, "hydrogen_bonds_accepted": 0, "angle_from_the_leaving_atom": 80}, {"atoms": "Y6–O11", "group": "OH₂", "length_ang": 2.355, "bond_order": 0.34, "charge": -0.75, "hydrogen_bonds_accepted": 0, "angle_from_the_leaving_atom": 102}]}, {"point": "saddle 4", "what": "Between the two ends of its descents, Y6–O5 breaks.", "unstable_mode_per_cm": "136i", "that_mode_mostly_changes": ["O5–Y6"], "free_energy_at_25_C_kJ_per_mol": {"ωB97M-V": -86.4, "PBE0-D3(BJ)": -74.1, "r²SCAN-D4": -82.8, "LC-ωPBE-D3(BJ)": -82.8, "ωB97M-V in C-PCM": -125.0}, "energy_without_thermal_terms_by_ωB97M-V_kJ_per_mol": -160.6, "centre": "Y6", "centre's_charge": 1.42, "centre's_neighbours": [{"atoms": "Y6–O5", "group": "OH₂(Y), which leaves", "length_ang": 3.135, "bond_order": 0.07, "charge": -0.7, "hydrogen_bonds_accepted": 0}, {"atoms": "Y6–O7", "group": "OH", "length_ang": 2.189, "bond_order": 0.6, "charge": -0.89, "hydrogen_bonds_accepted": 1, "angle_from_the_leaving_atom": 80}, {"atoms": "Y6–O8", "group": "OH₂", "length_ang": 2.364, "bond_order": 0.34, "charge": -0.75, "hydrogen_bonds_accepted": 0, "angle_from_the_leaving_atom": 82}, {"atoms": "Y6–F9", "group": "F", "length_ang": 2.075, "bond_order": 0.68, "charge": -0.61, "hydrogen_bonds_accepted": 0, "angle_from_the_leaving_atom": 168}, {"atoms": "Y6–Cl10", "group": "Cl", "length_ang": 2.681, "bond_order": 0.61, "charge": -0.59, "hydrogen_bonds_accepted": 1, "angle_from_the_leaving_atom": 65}, {"atoms": "Y6–O11", "group": "OH₂", "length_ang": 2.329, "bond_order": 0.36, "charge": -0.74, "hydrogen_bonds_accepted": 0, "angle_from_the_leaving_atom": 88}]}, "the products' complex"], "barrier_at_25_C_kJ_per_mol": {"ωB97M-V": 65.2, "PBE0-D3(BJ)": 50.6, "r²SCAN-D4": 53.6, "LC-ωPBE-D3(BJ)": 55.6, "ωB97M-V in C-PCM": 94.7}}, "net_reaction": {"about": "That bond's reaction with the neutral reagent, between separate molecules in the continuum with no explicit water, each at 1 mol/L but for water, which is pure. The form of [OH][Y]([OH])(<-[OH2])[O][Y]([OH])(<-[OH2])[F] that is used has OH(Y) and OH(Y)(Y) in place of the named form's O(Y)(Y) and OH₂(Y), since none was found that is clearly lower by ωB97M-V. Against eight measured equilibria, ωB97M-V's net reactions are 28 kJ/mol (109%) too favourable for the four in which HF replaces a borate's OH, and 6 (47%) off on average for the rest.", "smiles": "Cl + [OH][Y]([OH])(<-[OH2])[O][Y]([OH])(<-[OH2])[F] >> [OH][Y](<-[OH2])([F])[Cl] + [OH][Y]([OH])([OH])<-[OH2]", "free_energy_at_25_C_kJ_per_mol": {"ωB97M-V": -37.7, "PBE0-D3(BJ)": -34.1, "r²SCAN-D4": -33.6, "LC-ωPBE-D3(BJ)": -32.4, "CCSD(T)": -38.6, "ωB97M-V in C-PCM": -26.6}, "energy_without_thermal_terms_by_ωB97M-V_kJ_per_mol": -28.4}, "starts_in_the_search": 10255, "series": ["M(OH)F(H₂O)–OM(OH)₂(H₂O), in which what changes is the element M", "Y(OH)F(H₂O)–OY(OH)₂(H₂O) with each etchant"], "structures_ang": {"the separate cluster": ["O 0.998 -3.219 0.296", "Y 0.105 -1.608 -0.771", "O -1.056 -2.201 -2.450", "O 1.674 0.009 -1.302", "O -1.166 -0.348 0.561", "Y -0.791 1.825 0.968", "O 1.219 2.051 0.122", "O -0.811 2.196 3.070", "F -2.149 3.045 -0.077", "H 1.009 -4.166 0.102", "H -1.150 -3.060 -2.882", "H 1.545 0.882 -0.743", "H 1.807 0.273 -2.225", "H 1.986 2.335 0.639", "H -1.369 2.773 3.607", "H -1.850 -0.788 1.087"], "the reactants' complex": ["O 2.819 -0.129 0.126", "Y 0.700 -1.240 0.541", "O 1.559 -2.137 2.261", "O -1.380 -2.015 0.531", "O -0.094 0.691 1.423", "Y -1.778 1.753 0.414", "O -3.044 -0.156 0.931", "O -1.885 1.073 -1.654", "F -3.094 3.188 1.209", "Cl 2.286 2.218 -1.818", "O 1.540 -3.057 -0.829", "O 0.343 -0.312 -1.658", "O -0.108 3.338 -0.204", "H 2.765 0.682 -0.440", "H 2.173 -2.514 2.898", "H -2.416 -0.979 0.784", "H -1.703 -2.698 -0.073", "H -3.411 -0.238 1.824", "H -2.666 0.644 -2.029", "H 3.349 0.117 0.900", "H 0.506 1.197 1.988", "H 1.189 -3.194 -1.723", "H 1.636 -3.943 -0.444", "H 0.985 0.403 -1.862", "H -0.556 0.151 -1.725", "H 0.672 3.001 -0.721", "H -0.386 4.153 -0.650"], "saddle 1": ["O 2.227 0.980 0.404", "Y -0.130 1.534 0.543", "O -0.003 3.536 -0.134", "O -0.082 -0.421 1.968", "O -0.122 0.389 -1.412", "Y -0.614 -1.806 -1.422", "O 0.382 2.395 2.755", "O -2.620 -0.938 -0.618", "F -1.758 -3.210 -2.514", "Cl 2.835 -1.749 -0.928", "O -0.066 -2.592 0.541", "O -2.326 1.208 0.701", "O 0.923 -1.865 -3.273", "H 2.447 0.106 -0.010", "H 0.068 4.495 -0.165", "H -0.803 -0.486 2.612", "H 0.796 1.822 3.420", "H 0.796 3.266 2.858", "H -3.249 -1.525 -0.174", "H 2.757 1.028 1.215", "H 0.540 0.670 -2.059", "H 0.864 -2.867 0.581", "H -0.087 -1.301 1.451", "H -2.927 1.897 0.384", "H -2.564 -0.058 -0.061", "H 1.798 -1.861 -2.814", "H 0.918 -2.648 -3.847"], "intermediate 1": ["O 2.220 0.909 0.514", "Y 1.273 -1.081 0.294", "O 2.061 -2.273 1.852", "O -2.127 2.603 2.193", "O -0.562 -0.259 1.351", "Y -1.941 1.149 0.233", "O 2.758 -2.273 -1.202", "O -1.772 -0.241 -1.515", "F -3.802 0.471 0.968", "Cl -2.853 3.148 -1.314", "O 0.822 -0.070 -1.912", "O -0.532 -2.402 -0.675", "O 0.121 2.372 0.143", "H 2.690 1.132 1.330", "H 2.594 -2.858 2.398", "H -2.656 2.318 2.955", "H 0.992 1.853 0.295", "H -1.314 2.981 2.564", "H -2.393 -0.235 -2.256", "H 1.114 0.852 -1.969", "H 3.097 -3.152 -0.972", "H -0.184 -0.040 -1.932", "H -1.140 -1.696 -1.064", "H 0.284 2.991 -0.583", "H -0.294 -2.988 -1.410", "H 2.590 -2.292 -2.158", "H -1.043 -0.919 1.872"], "saddle 2": ["O 2.600 -1.146 -1.189", "Y 1.348 -1.893 0.479", "O 2.426 -3.420 1.513", "O -2.734 2.605 0.149", "O 1.405 0.145 1.290", "Y -0.716 1.491 -0.588", "O -0.711 1.406 1.838", "O -1.785 -0.475 -0.497", "F -1.589 2.179 -2.375", "Cl 0.719 3.747 -0.187", "O 1.003 0.685 -1.960", "O -0.240 -2.441 -1.226", "O -0.839 -1.843 1.528", "H 1.697 -0.039 -1.706", "H 3.075 -3.392 2.227", "H -2.824 2.921 1.063", "H -0.576 2.247 2.299", "H -3.117 3.297 -0.413", "H -0.933 -1.707 -1.131", "H 1.416 1.272 -2.610", "H 0.190 0.923 1.837", "H 2.864 -1.736 -1.908", "H -2.728 -0.512 -0.709", "H -0.860 -1.376 2.377", "H 0.107 -2.377 -2.129", "H -1.373 -1.277 0.884", "H 2.174 0.714 1.144"], "the products' complex": ["O 2.419 -0.957 -0.156", "Y 0.650 -2.276 -0.280", "O 1.245 -4.270 -0.567", "O 0.013 -1.376 -2.197", "O -1.693 -1.988 0.185", "Y -0.839 1.862 0.613", "O -0.898 0.916 -1.554", "O -1.407 0.062 1.785", "F -0.462 3.190 2.207", "Cl -3.379 2.579 0.242", "O 1.435 1.288 0.533", "O 0.519 -1.671 2.043", "O -0.195 3.777 -0.778", "H 2.983 -0.856 -0.935", "H 1.541 -5.135 -0.865", "H 0.659 -1.293 -2.914", "H -1.645 1.114 -2.138", "H -0.527 -0.006 -1.846", "H -2.032 0.127 2.520", "H 1.864 0.389 0.244", "H -1.762 -1.174 0.781", "H 2.029 1.684 1.188", "H 1.338 -1.302 2.409", "H 0.347 4.484 -0.393", "H -0.178 -0.939 2.102", "H 0.212 3.574 -1.635", "H -2.237 -1.803 -0.595"], "saddle 3": ["O 2.508 -0.022 0.819", "Y 1.093 -1.629 0.413", "O 2.077 -3.508 0.391", "O 1.243 -1.369 -1.981", "O -1.038 -0.576 -0.131", "Y -1.261 1.826 0.643", "O -1.314 2.158 -1.614", "O -0.646 0.786 2.638", "F -1.534 3.773 1.346", "Cl -3.801 1.085 0.869", "O 1.065 2.044 0.352", "O 0.046 -1.632 2.366", "O -0.923 -0.013 -2.599", "H 3.393 0.015 0.431", "H 1.892 -4.454 0.346", "H 0.455 -0.886 -2.376", "H -2.060 2.633 -2.007", "H 1.392 -2.155 -2.527", "H -0.351 -0.214 2.597", "H 1.697 1.252 0.530", "H -1.803 -1.094 0.167", "H 1.351 2.440 -0.484", "H -0.018 1.242 3.218", "H -1.158 1.135 -2.195", "H 0.423 -2.049 3.153", "H -1.615 -0.311 -3.206", "H -1.116 -0.476 -1.158"], "intermediate 2": ["O 2.477 0.251 0.215", "Y 0.934 -1.327 -0.024", "O 2.326 -2.970 0.078", "O 0.755 -0.386 -2.223", "O -1.379 -0.287 -0.223", "Y -1.094 2.229 0.158", "O -0.484 1.849 -1.915", "O -1.060 1.178 2.288", "F -1.181 4.318 0.326", "Cl -3.767 2.068 0.101", "O 1.192 2.370 0.708", "O 0.206 -1.023 2.047", "O -0.502 -3.068 -0.973", "H 3.129 0.403 -0.483", "H 2.116 -3.902 -0.064", "H 0.274 0.521 -2.168", "H -0.134 2.577 -2.448", "H 0.266 -0.909 -2.875", "H -0.548 0.276 2.258", "H 1.403 2.633 1.616", "H -1.997 -0.672 0.420", "H 1.761 1.519 0.509", "H -1.910 0.997 2.716", "H -0.339 -3.999 -0.758", "H 0.791 -1.227 2.789", "H -1.467 -2.962 -0.976", "H -1.770 -0.457 -1.096"], "saddle 4": ["O 2.423 -0.162 0.862", "Y 0.929 -1.730 0.492", "O 1.737 -3.670 0.483", "O 1.354 -1.192 -1.835", "O -1.201 -1.119 -0.331", "Y -1.197 1.898 0.517", "O -1.490 2.126 -1.641", "O -0.515 0.974 2.583", "F -1.589 3.821 1.193", "Cl -3.509 0.609 0.948", "O 1.107 1.902 0.175", "O 0.028 -1.506 2.493", "O -0.919 -0.103 -2.774", "H 2.835 -0.065 1.732", "H 2.078 -4.566 0.549", "H 2.155 -0.681 -2.027", "H -1.271 2.932 -2.127", "H 0.613 -0.749 -2.322", "H 0.244 1.403 3.005", "H 1.688 1.096 0.474", "H -2.065 -0.981 0.102", "H 1.423 2.162 -0.703", "H -0.317 -0.045 2.603", "H -1.157 0.833 -2.436", "H -0.668 -2.074 2.848", "H -1.428 -0.270 -3.580", "H -1.288 -0.844 -1.282"]}, "run_times": ["search by a learned potential (OrbMol-v2) plus a model of solvation (27 atoms): 627 s on 32 vCPUs (AMD EPYC).", "convergence of saddles, with the descents to their ends, by B3LYP-D4 in C-PCM water, in PySCF, 7 runs (27 atoms): 159 to 1,680 s each on 16 vCPUs (AMD EPYC, Intel Xeon).", "relaxation of the lowest candidates by B3LYP-D4 in C-PCM water, in PySCF, 8 runs (27 atoms): 443 to 1,086 s each on 16 vCPUs (AMD EPYC).", "search by a learned potential (OrbMol-v2) plus a model of solvation, 8 runs (11 to 27 atoms): 84 to 1,283 s each on 16 vCPUs (AMD EPYC, Intel Xeon).", "vibrations by B3LYP-D4 in C-PCM water, in PySCF, 11 runs (27 atoms): 658 to 1,617 s each on 32 vCPUs (AMD EPYC, Intel Xeon).", "def2-TZVPD single points in PySCF, in four functionals in SMD water, and in ωB97M-V also in C-PCM and a vacuum, 14 runs (27 atoms): 781 to 1,156 s each on 8 vCPUs (AMD EPYC, Intel Xeon).", "relaxation of the lowest candidates by B3LYP-D4 in C-PCM water, in PySCF, 2 runs (16 atoms): 291 to 478 s each on 8 vCPUs (AMD EPYC).", "vibrations by B3LYP-D4 in C-PCM water, in PySCF, 2 runs (16 atoms): 281 to 327 s each on 16 vCPUs (AMD EPYC, Intel Xeon).", "def2-TZVPD single points in PySCF, in four functionals in SMD water, and in ωB97M-V also in C-PCM and a vacuum, 6 runs (2 to 16 atoms): 9 to 558 s each on 4 vCPUs (AMD EPYC, Intel Xeon).", "relaxation of the lowest candidates by B3LYP-D4 in C-PCM water, in PySCF, 4 runs (2 to 11 atoms): 16 to 324 s each on 4 vCPUs (AMD EPYC, Intel Xeon).", "vibrations by B3LYP-D4 in C-PCM water, in PySCF, 4 runs (2 to 11 atoms): 7 to 194 s each on 4 vCPUs (AMD EPYC, Intel Xeon).", "search by a learned potential (OrbMol-v2) plus a model of solvation, 3 runs (2 to 10 atoms): 9 to 288 s each on 4 vCPUs (AMD EPYC, Intel Xeon)."]}